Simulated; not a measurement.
{"formula": "HfTiSe4", "space_group": "C2/m", "property": "Bader charges", "method": {"name": "r²SCAN+rVV10, with Bader's analysis of the density", "program": "our DFT code", "known_error": "In our tests on over 100 crystals, our DFT code's and VASP's mean charges of an element differed by 0.01 e in the median, and by about 0.3 e at most, in perchlorates, where our DFT code's match a calculation with all the electrons."}, "notes": ["A Bader charge is not an oxidation state: in a salt it's usually smaller, and in an alloy it also counts how the atoms share the space.", "Our own script averages the atoms' charges, and gives any maximum of the density on a bond between two like atoms of a non-metal or metalloid to those atoms.", "The values leave out spin–orbit coupling."], "caution": "The crystal's structure or ground state is in some doubt; see the notes after the results.", "structure": {"cell": {"a": 13.824, "b": 3.657, "c": 6.335, "beta": 117.37}, "sites": [["Hf", "2a", 0, 0, 0], ["Ti", "2d", 0, 0.5, 0.5], ["Se", "4i", 0.1238, 0, 0.4668], ["Se", "4i", 0.3734, 0, 0.0491]], "relaxed_in": "r²SCAN+rVV10", "starting_structure": "a calculated one from the Alexandria database"}, "values": {"mean_charges_e": {"Hf": 2.05, "Ti": 1.74, "Se": -0.95}, "mean_basin_volumes_Å3": {"Hf": 12.8, "Ti": 9.7, "Se": 29.9}}, "ground_state": {"method": "r²SCAN+rVV10", "program": "our DFT code", "energy_above_hull_meV_per_atom": 16, "magnetic_order": "none"}, "notes_on_the_results": {"notes": ["The remaining notes are on the crystal's structure and ground state.", "In r²SCAN+rVV10, a gap as narrow as this crystal's is often half the real one, or less.", "Spin–orbit coupling takes the ground state's density of states at the Fermi level from 0.00 to 0.05 per eV per atom."]}, "run_times": {"this_property": ["Our DFT code, r²SCAN+rVV10 single point with Bader charges (6 atoms, 648 k-points): 12 s on 16 vCPUs (AMD EPYC)."]}}